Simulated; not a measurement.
{"formula": "Ti2Pt2InAl", "space_group": "P-6m2", "property": "relaxed structure and formation energy", "method": {"name": "r²SCAN", "program": "dft", "known_error": "On alloys and other crystals with few anions or none in our tests, it missed measured formation enthalpies by 0.05 eV per atom and volumes by 1.5% on average. Its competing phases and elements may have used any of our builds. Put on one zero, their energies agreed within 0.13 meV per atom in nine of ten, but about one magnetic run in fifty ended in another state."}, "notes": ["A learned potential took the relaxation's first steps, and DFT finished it. No distortion of lower symmetry was looked for, except any that an order of spins or orbitals brings, so the crystal may be unstable against one.", "The values with spin–orbit coupling rest on a further run, with no atom moved and the spins started along c. All the others leave it out.", "The hull is built from a list of measured and predicted phases of these elements, in the same method. Most of those were relaxed by a learned potential and then loosely by DFT, which in a few left the potential's cell as it was.", "In our tests the cohesive energies of 22 transition metals missed by 0.4 eV per atom on average, and a compound carries its elements' errors in proportion.", "The states at the Fermi level are averaged over about 0.1 eV.", "A label such as Pt1 counts that element's sites, in the structure's order.", "Our list of phases has no other structure of this formula, so none was compared.", "r²SCAN can give a metal moments that are too large, or that the real one lacks, and can choose the wrong order."], "values": {"formation_energy_eV_per_atom": -0.792, "energy_above_hull_meV_per_atom": 78, "cohesive_energy_eV_per_atom": 5.25, "band_gap_eV": 0.0, "states_at_fermi_level_per_eV_per_atom": 0.54, "unenhanced_sommerfeld_coefficient_mJ_per_K2_per_mol_of_atoms": 1.28, "density_g_per_cm3": 10.57, "volume_Å3_per_atom": 16.44, "magnetic_order": "antiferromagnetic", "kind_of_order_is_decided_in_this_method": true, "net_moment_μB_per_formula_unit": 0.0, "formation_energy_with_spin_orbit_eV_per_atom": -0.782, "band_gap_with_spin_orbit_eV": 0.0, "states_at_fermi_level_with_spin_orbit_per_eV_per_atom": 0.56, "dimensions_of_bonding": 3, "is_polar": false, "nearest_neighbours_Å": {"Pt–Al": 2.6, "Pt–In": 2.6, "Ti–Ti": 2.68}, "neighbours": {"Ti": "2 Ti at 2.68 and 2.92 Å, 6 Pt (3 at 2.93 and 3 at 2.98 Å), 3 Al at 2.93 Å and 3 In at 2.98 Å", "Pt1": "3 Al at 2.60 Å, 2 In at 2.80 Å and 6 Ti at 2.93 Å", "Pt2": "3 In at 2.60 Å, 2 Al at 2.80 Å and 6 Ti at 2.98 Å", "In": "5 Pt (3 at 2.60 and 2 at 2.80 Å) and 6 Ti at 2.98 Å", "Al": "5 Pt (3 at 2.60 and 2 at 2.80 Å) and 6 Ti at 2.93 Å"}, "shortest_distances_of_other_pairs_Å": {"Pt–Pt": 3.82, "In–Al": 3.82}, "lowest_mixture_of_other_formulas": [{"formula": "TiPtAl", "space_group": "P-62c", "share_of_atoms": 0.5, "formation_energy_eV_per_atom": -0.994, "structure_is_by_analogy": true}, {"formula": "Ti2Pt2In", "space_group": "P4_2/mnm", "share_of_atoms": 0.365, "formation_energy_eV_per_atom": -0.87, "structure_is_by_analogy": true}, {"formula": "Ti2In5", "space_group": "P4/mbm", "share_of_atoms": 0.073, "formation_energy_eV_per_atom": -0.251, "structure_is_from": "the Materials Project"}, {"formula": "PtIn2", "space_group": "Fm-3m", "share_of_atoms": 0.062, "formation_energy_eV_per_atom": -0.608, "structure_is_from": "the Materials Project"}], "energy_above_that_mixture_meV_per_atom": 78}, "structure": {"cell": {"a": 4.508, "c": 5.604}, "sites": [["Ti", "2g", 0, 0, 0.2395], ["Pt", "1c", "1/3", "2/3", 0], ["Pt", "1f", "2/3", "1/3", 0.5], ["In", "1d", "1/3", "2/3", 0.5], ["Al", "1e", "2/3", "1/3", 0]], "relaxed_in": "r²SCAN", "before_relaxation": {"source": "a calculated one from the Open Quantum Materials Database", "space_group": "P-6m2", "cell": {"a": 4.551, "c": 5.525}, "sites": [["Ti", "2g", 0, 0, 0.2445], ["Pt", "1c", "1/3", "2/3", 0], ["Pt", "1f", "2/3", "1/3", 0.5], ["In", "1d", "1/3", "2/3", 0.5], ["Al", "1e", "2/3", "1/3", 0]]}}, "notes_on_the_results": {"notes": ["The formation energy is relative to ω-Ti (lower in r²SCAN than its usual form), fcc Pt, tetragonal In and fcc Al."]}, "run_times": {"relaxation_and_ground_state": ["The learned potential PET-MAD, first guess at the structure, which DFT may not use (6 atoms): 13 s on 4 vCPUs (Intel Xeon).", "r²SCAN single point, 10 runs: from 6 s (6 atoms, 100 k-points, spin-polarised) to 33 s (12 atoms, 256 k-points, spin-polarised, light settings) on 4 vCPUs (AMD EPYC), summing to 3.1 min.", "r²SCAN single point, 11 runs (spin-polarised): from 13 s (12 atoms, 256 k-points, light settings) to 48 s (12 atoms, 864 k-points) on 16 vCPUs, summing to 4.8 min.", "r²SCAN relaxation, 8 runs: from 12 s (6 atoms, 12×12×12 k-mesh, 5 steps) to 42 s (12 atoms, 288 k-points, spin-polarised, 6 steps) on 16 vCPUs, summing to 3.5 min.", "r²SCAN relaxation (6 atoms, 567 k-points, 6 steps): 12 s on 4 vCPUs (AMD EPYC).", "r²SCAN single point with band energies (12 atoms, 864 k-points, bands at 193 k-points, spin-polarised): 58 s on 16 vCPUs (AMD EPYC).", "r²SCAN single point with density of states (12 atoms, 128 k-points, 1,024-point k-mesh for the density of states, spin-polarised): 24 s on 16 vCPUs (AMD EPYC).", "r²SCAN+SOC single point with density of states (12 atoms, 128 k-points, 1,024-point k-mesh for the density of states): 53 s on 16 vCPUs (AMD EPYC).", "Together these used 3.0 vCPU-hours."]}}